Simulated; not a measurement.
{"formula": "Na2USn2S6", "space_group": "C2/m", "property": "orbital make-up of the electronic states", "method": {"name": "r²SCAN+rVV10, with Löwdin's projections of the states", "program": "our DFT code", "known_error": "In our tests on 61 crystals, our DFT code and VASP agreed within 0.05 eV on a centre and 1 point on a share nine times in ten, but another choice of orbitals often changes a share by 10 to 60% of itself, and typically moves a centre by 0.1 eV, or by 0.3 for an early metal's d and 0.7 for a metal's p."}, "notes": ["Our DFT code projects the states on free atoms' orbitals, made orthogonal by Löwdin's method, and our own script averages over energy, so counts and shares are approximate.", "A shell's centre is the mean energy of the middle 80% of its filled states, over all its element's atoms, and its marks are the means around their 10% and 90% points. Its count includes its share of the bonds, so a formally empty shell has one too.", "Energies are from the valence-band top, and states are counted down to −12 eV, or −17 for U 6d, Sn 5s, Sn 5p and S 3p. A shell may have gaps between its marks, so its centre is a mean and needn't be a level. Weight in a distant band can pull a mark far out, and the centre too.", "In reality the 5f states of U are much changed by spin–orbit coupling and by correlation, which are left out, so their figures are only a rough guide.", "The shares of the highest filled and the lowest empty state are means over any states that are degenerate with them. Those within 0.3 eV can differ, since a flatter band nearby can outweigh that state.", "The rest of the states lies in shells that aren't named, such as most elements' outer s, or in no orbital, as between the atoms. Most metals' empty p shells aren't projected on, so their neighbours' counts and shares take in part of that weight.", "The d shell of U is wide enough to take in part of the neighbours' states, so its weight in the filled states can be too high.", "These states are calculated without spin–orbit coupling, which would split Sn 5p.", "The remaining notes are on the crystal's structure and ground state.", "The ground state's two gaps alone don't show whether spin–orbit coupling has inverted the bands.", "With spin–orbit coupling a gap in r²SCAN+rVV10 is usually too narrow, unless the bands are inverted, so it needn't be nearer the real one than the gap without."], "caution": "The crystal's structure or ground state is in some doubt; see the notes after the results.", "values": {"filled_shells": {"U 6d": {"electrons_per_atom": 2.9, "centre_eV": null, "lower_mark_eV": null, "upper_mark_eV": -0.9}, "U 5f": {"electrons_per_atom": 2.7, "centre_eV": -1.51, "lower_mark_eV": -3.0, "upper_mark_eV": -0.2}, "Sn 5s": {"electrons_per_atom": 1.8, "centre_eV": -5.01, "lower_mark_eV": -9.0, "upper_mark_eV": -0.3}, "Sn 5p": {"electrons_per_atom": 1.6, "centre_eV": null, "lower_mark_eV": null, "upper_mark_eV": -2.3}, "S 3p": {"electrons_per_atom": 4.6, "centre_eV": -2.62, "lower_mark_eV": -4.6, "upper_mark_eV": -1.4}}, "shares_within_0.3_eV_of_the_valence_band_top_percent": {"U 5f": 35, "S 3p": 32, "Sn 5s": 25, "U 6d": 4, "Sn 5p": 1, "the rest": 3}, "shares_within_0.3_eV_of_the_conduction_band_bottom_percent": {"U 5f": 93, "S 3p": 3, "Sn 5p": 2, "the rest": 1}, "shares_of_the_highest_filled_state_percent": {"U 5f": 47, "S 3p": 28, "Sn 5s": 21, "the rest": 3}, "shares_of_the_lowest_empty_state_percent": {"U 5f": 97, "Sn 5p": 1, "S 3p": 1, "the rest": 1}}, "structure": {"cell": {"a": 7.143, "b": 11.965, "c": 6.797, "beta": 110.82}, "sites": [["Na", "4g", 0, 0.1764, 0], ["U", "2c", 0, 0, 0.5], ["Sn", "4h", 0, 0.3309, 0.5], ["S", "4i", 0.2176, 0, 0.2766], ["S", "8j", 0.2289, 0.1574, 0.7249]], "relaxed_in": "r²SCAN+rVV10", "starting_structure": "a calculated one from the Alexandria database"}, "ground_state": {"method": "r²SCAN+rVV10", "program": "our DFT code", "energy_above_hull_meV_per_atom": 90, "magnetic_order": "none"}, "notes_on_the_results": {"notes": ["Part of U 6d lies far down, among the s bands, which pull its lower mark down to −12.7 eV, and can pull its centre too, which comes out at −5.11 eV, so neither is given as a value.", "Part of Sn 5p lies far down, among the s bands, which pull its lower mark down to −12.4 eV, and can pull its centre too, which comes out at −4.78 eV, so neither is given as a value.", "The remaining notes are on the crystal's structure and ground state.", "At its size, the gap in r²SCAN+rVV10 is typically 20 to 40% too narrow, by our tests, and can be under half the real one."]}, "run_times": {"this_property": ["Our DFT code, r²SCAN+rVV10 single point with density of states (11 atoms, 5×5×5 k-mesh, 900-point k-mesh for the density of states): 26 s on 16 vCPUs (AMD EPYC)."]}}